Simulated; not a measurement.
{"formula": "TiMn4Al3", "space_group": "P4/mmm", "property": "magnetocrystalline anisotropy and orbital moments", "method": {"name": "r²SCAN with spin–orbit coupling, in the projected form, by second variation, summed by tetrahedra", "program": "dft", "known_error": "On 20 ferromagnetic metals in our tests, given their measured structures and orders, it had the measured easy direction for 16 and the anisotropy constant within a factor of two for 10, but another order can reverse its sign. r²SCAN has no unique form for spins that can tilt. On 60 random magnets with small cells, in the DFT code but with smearing, older PAW data and coarser k-meshes, the spin–orbit part in its multicollinear form, which we trust less, differed from the projected form's by a median of 21%, and had the other sign for 6. In the projected form, second variation came within 10% of self-consistent runs for 56 of the 58 of those that had both."}, "notes": ["The anisotropy field is 2K/M, the magnetic hardness is √(K/μ₀M²), and the bound on the energy product is for a coercivity as large as that field.", "The anisotropy is for 0 K, and includes the dipolar energy. We haven't tested the orbital moments against measurements.", "An element's sites are numbered as they come in the structure.", "The remaining notes are on the crystal's structure and ground state.", "r²SCAN can give a metal moments that are too large, or that the real one lacks, and can choose the wrong order.", "r²SCAN's large moments on Mn made several metals' volumes over 5% too large in our tests."], "values": {"anisotropy_constant_MJ_per_m3": 0.093, "anisotropy_energy_meV_per_magnetic_atom": 0.017, "easy_axis": "c", "direction_is_clear_of_the_k_point_error": true, "anisotropy_field_T": 0.21, "magnetic_hardness_parameter": 0.3, "bound_on_the_energy_product_kJ_per_m3": 153, "spin_magnetisation_T": 1.14, "orbital_moments_μB": {"spins along c": {"Ti": -0.014, "Mn1": 0.011, "Mn2": 0.016}, "spins along a": {"Ti": -0.013, "Mn1": 0.01, "Mn2": 0.019}}}, "structure": {"cell": {"a": 3.095, "c": 11.857}, "sites": [["Ti", "1a", 0, 0, 0], ["Mn", "2h", 0.5, 0.5, 0.1257], ["Mn", "2h", 0.5, 0.5, 0.3765], ["Al", "1b", 0, 0, 0.5], ["Al", "2g", 0, 0, 0.249]], "relaxed_in": "r²SCAN", "starting_structure": "a calculated one from the Alexandria database"}, "ground_state": {"method": "r²SCAN", "program": "dft", "energy_above_hull_meV_per_atom": 52, "magnetic_order": "ferrimagnetic"}, "notes_on_the_results": {"notes": ["Spin–orbit coupling is added to the collinear state by second variation. In r²SCAN the spin moments within atomic spheres are Ti −1.08, Mn1 3.08, Mn2 3.34, Al1 −0.09, Al2 −0.12 μB. The magnetic atoms are taken to be those of Mn1 and Mn2.", "The easy axis is c. Spins at right angles to it, along a, cost 0.0166 meV per magnetic atom more, so K = 0.093 MJ/m³, to within about 0.006 from the k-points and how they are summed.", "In meV per magnetic atom, the energy along a less that along c is made of +0.0127 from spin–orbit coupling in second variation with smearing, −0.0003 from removing the smearing and +0.0042 from the dipolar fields between the atoms (without a sample's shape). Half the change in each element's spin–orbit energy is Ti +0.0021, Mn +0.0103, Al +0.0000. That splits what two elements cause together equally between them, and would add up to the first part if second order were exact.", "Orbital moments are means over a site's atoms, projected on orthogonalised (Löwdin) atomic orbitals, in second variation, and positive where parallel to the atom's spin.", "The dipolar part is summed over the spin density of the run without spin–orbit coupling. It leaves out each atom's field on itself, taking an atom to be all the points that lie nearest to it. With touching spheres as the atoms, it would be +0.0043 meV per magnetic atom, in place of +0.0042.", "In its projected form, r²SCAN sees the spin density only along the direction that is being tested, so a tilt of the spins away from that direction has no exchange field.", "The finest k-mesh has 3,456 points. The directions' energies are summed on it by tetrahedra, which have no smearing but converge more slowly with the k-mesh. The density, the spin and orbital moments and the elements' shares have a Gaussian smearing of 0.1 eV. The PAW data and the cutoff, of 528 eV, are the defaults of the DFT code."]}, "run_times": {"this_property": ["r²SCAN single point (8 atoms, 432 k-points, spin-polarised): 16 s on 4 vCPUs (Intel Xeon).", "NumPy and SciPy, dipolar sum over the spin density: 3 s on 4 vCPUs (Intel Xeon).", "r²SCAN single point with force-theorem magnetic anisotropy, continued from the converged state (8 atoms, 432 k-points, 3,456-point k-mesh for the non-self-consistent bands, spin-polarised): 2.6 min on 4 vCPUs (Intel Xeon).", "Together these used 12 vCPU-minutes."]}}